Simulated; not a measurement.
{"series": "Capture at the (+2/+1) level of interstitial Zn, in several hosts", "what_changes": "the host", "about": "These values are gathered from the members' own records, and the series may have further members that aren't given here. A pair of members is compared in the methods that have both. The methods disagree on it if two put it in opposite orders, each by more than any stated margin, and it's otherwise too close to tell if one is within that margin. Signs are counted likewise. A percentage is null where the mean size is within the margin. Agreement between methods doesn't show that they're right.", "quantities": [{"quantity": "the level above the valence band, in eV", "methods_and_checks": ["DFT, in supercells of 120 to 224 sites, with the screened hybrid HSE06, r²SCAN with 1/ε∞ of exact exchange (DD-r²SCAN), the middle-range hybrid HISS and plain r²SCAN. Each has its own band edges and its own curves, along the line between the two charges' minima. A small v is a vacancy. HSE06's levels passed their lab check, missing 55 measured ones, mostly in Si, Ge and GaN, by 0.13 eV on average (10% of the gap), while HISS's and r²SCAN's failed it. HSE06's differences within a host missed by 0.14 eV, nearly their own mean size, its only three in oxides were about 0.4 eV too shallow, and no gate oxide or silicon nitride was checked."], "members": [{"member": "Zn_i in germanium", "note": "It's outside the gap in r²SCAN.", "HSE06": 0.08, "HISS": 0.24, "r²SCAN": -0.14}, {"member": "Zn_i in SiGe, ordered as zinc blende (the real alloy is random)", "note": "It's outside the gap in r²SCAN.", "HSE06": 0.15, "DD-r²SCAN": 0.08, "HISS": 0.33, "r²SCAN": -0.12}, {"member": "Zn_i in silicon", "DD-r²SCAN": 0.26, "HISS": 0.53}]}, {"quantity": "the mean of the two charges' relaxation energies, in eV", "methods_and_checks": ["DFT, in supercells of 120 to 224 sites, with the screened hybrid HSE06, r²SCAN with 1/ε∞ of exact exchange (DD-r²SCAN), the middle-range hybrid HISS and plain r²SCAN. Each has its own band edges and its own curves, along the line between the two charges' minima. A small v is a vacancy. These missed their lab check: 20 in HSE06, mostly in GaN, were too large by 0.17 eV on average (53% of their mean), as an offset and not a factor, though changes within a host were good to 28%."], "members": [{"member": "Zn_i in germanium"}, {"member": "Zn_i in SiGe, ordered as zinc blende (the real alloy is random)"}, {"member": "Zn_i in silicon"}]}, {"quantity": "the classical barrier to capturing a hole, in eV, where the level is in the gap and the curves give one under 2.5", "methods_and_checks": ["DFT, in supercells of 120 to 224 sites, with the screened hybrid HSE06, r²SCAN with 1/ε∞ of exact exchange (DD-r²SCAN), the middle-range hybrid HISS and plain r²SCAN. Each has its own band edges and its own curves, along the line between the two charges' minima. A small v is a vacancy. These missed their lab check: half of 16 in HSE06 were 0.12 to 2.3 eV where the measured activation energy is under 0.09, so a high one doesn't show that the real capture is slow."], "members": [{"member": "Zn_i in germanium", "HSE06": 0.08, "DD-r²SCAN": 0.0}, {"member": "Zn_i in SiGe, ordered as zinc blende (the real alloy is random)", "DD-r²SCAN": 0.07}, {"member": "Zn_i in silicon", "r²SCAN": 0.0}]}]}